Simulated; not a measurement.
{"formula": "CsAgSiF6", "space_group": "P312", "property": "spin–orbit splittings at the band edges", "method": {"name": "r²SCAN with spin–orbit coupling", "program": "dft", "known_error": "In our tests on 11 semiconductors with no atom heavier than tellurium, r²SCAN's split-off energies were typically 5% under the measured ones (in Carrier and Wei, arXiv:cond-mat/0403409), while its gaps are usually too narrow, and its spin splittings have had only one test against measurement (Sakano et al., arXiv:1205.3005)."}, "notes": ["The bands, and so the gap, were made self-consistent with spin–orbit coupling, with no atom moved.", "Coordinates of k are in the reciprocal axes of the conventional cell.", "The remaining notes are on the crystal's structure and ground state.", "r²SCAN puts Cu's and Ag's filled d levels too high, so such a compound's gap is typically 1 to 2 eV too narrow, and can close."], "structure": {"cell": {"a": 5.805, "c": 5.875}, "sites": [["Cs", "1a", 0, 0, 0], ["Ag", "1d", "1/3", "2/3", 0.5], ["Si", "1f", "2/3", "1/3", 0.5], ["F", "6l", 0.4298, 0.0923, 0.6669]], "relaxed_in": "r²SCAN", "starting_structure": "a calculated one from the Alexandria database"}, "values": {"r²SCAN_gap_without_the_coupling_eV": 3.93, "r²SCAN_gap_with_the_coupling_eV": 3.8, "valence_top_at": "near k = (0, 0, 0.25)", "conduction_bottom_at": "Γ", "valence_spin_splitting_meV": 4, "conduction_spin_splitting_meV": 0, "conduction_spin_splitting_coefficient_α_eV_Å": "under 0.05"}, "ground_state": {"method": "r²SCAN", "program": "dft", "energy_above_hull_meV_per_atom": 27, "magnetic_order": "none"}, "notes_on_the_results": {"notes": ["Without the coupling, neither edge is a threefold level that lies clear of the other bands, so no split-off energy is given.", "Spins at the valence edge: the band's two branches lie 3.6 meV apart. The edge is a valley away from the k-points at which time reversal makes them meet, so it has no linear coefficient.", "Spins at the conduction edge: the band's two branches lie within 1 meV of each other. Near Γ they have no splitting that is linear in k, or one with a coefficient under 0.05 eV Å.", "The remaining notes are on the crystal's structure and ground state.", "The crystal's relaxation began in space group C2 with 9 atoms in the primitive cell, and ended within 0.03 Å of the higher symmetry of space group P312."]}, "run_times": {"this_property": ["r²SCAN+SOC single point with band energies (9 atoms, 60 k-points, with a search for the band edges over many further k-points): 20 s on 16 vCPUs (AMD EPYC)."]}}